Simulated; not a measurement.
{"material": "amorphous Hf₀.₉Sc₀.₁O₁.₉₅ on GaN", "family": "amorphous insulators on GaN and silicon carbide", "design": {"channel": "GaN", "host": "Hf", "guest": "Sc", "share": 0.1, "nitrogen": 0}, "what": "one cell of amorphous Hf₀.₉Sc₀.₁O₁.₉₅", "formula": "Hf32Sc4O70", "method": "Quenched from the melt with the learned potential PET-MAD, which also gave the vibrations, and relaxed with its cell in r²SCAN (our DFT code). The gap with vibrations is from one snapshot, so its difference from the gap at rest is noisy. A gap is at Γ. It passes over one filled level for every 20 anions, and up to as many empty ones that are spread over fewer than ten atoms. The optical permittivity is from r²SCAN in VASP.", "check_against_measurements": {"summary": "Barriers for holes were compared with 18 photoemission values from three groups, mostly of simple oxides on GaN. A change of insulator within one group's values was 0.63 eV off, against 1.03 eV for predicting no change, but among the metal oxides alone it was hardly better than predicting no change. Barriers for electrons failed the same check (1.6 eV off, no better than no change), and oxynitrides, the interface's own dipole and the other properties are unchecked.", "properties": {"barrier for holes": {"bar": "missed, with an error in a change of 0.63 eV, where 0.5 was allowed and predicting no change gives 1.03", "least_change_taken_as_resolved": "0.65 eV"}}, "failed": {"barrier for electrons": "an error in a change of 1.63 eV, against a bar of 0.50 and 1.60 for predicting no change"}}, "known_limit": "Against 12 measured cases on GaN and SiC, ten of this method's conduction edges were within about 0.8 eV, as often high as low. MgO's was about 3 eV too low, and that of an oxide of Al and Ti 1.5 eV too high. So a change in the barrier for electrons between insulators was no better than predicting none.", "caveats": ["By our own rule, a cell is partly crystallised if its cations' strongest Bragg peak is over half a perfect crystal's. Glassy ones have 0.15 to 0.4 of it, and some lie between.", "The hybrid's gaps of these glasses can miss those of real films by about 2 eV either way. Silica's is 9.9 eV against a measured 8.9 (Afanas'ev and Stesmans, 2000), and MgO's barriers on GaN are 2.3 eV for holes and 0.1 for electrons, against a measured 1.2 and 2.8 (Supardan and colleagues, 2019)."], "quench_ps": 14.1, "partly_crystallised": false, "density_g_cm3": 8.443, "optical_permittivity_zz": 4.125, "gap_ev": {"r2scan": 4.645, "hse06": 5.822, "dielectric_dependent_pbe0": 6.51, "dielectric_dependent_pbe0_with_vibrations": 5.916}, "cations": {"Hf": {"anions_around": 6.312, "median_bond_angstrom": 2.1}, "Sc": {"anions_around": 6.25, "median_bond_angstrom": 2.093}}, "largest_force_left_ev_angstrom": 0.312, "structure_from_learned_potential": {"lattice_angstrom": [[11.129, 0.0, 0.0], [0.0, 11.129, 0.0], [0.0, 0.0, 11.129]], "sites_fractional": [["Hf", 0.4414, 0.2151, 0.5669], ["Hf", 0.085, 0.6274, 0.5689], ["Hf", 0.1095, 0.3851, 0.2587], ["O", 0.3077, 0.8713, 0.4117], ["O", 0.5632, 0.9524, 0.8584], ["Sc", 0.1528, 0.1284, 0.0881], ["O", 0.4599, 0.0119, 0.578], ["Hf", 0.9535, 0.3689, 0.7551], ["O", 0.6147, 0.7259, 0.7181], ["O", 0.574, 0.8122, 0.45], ["O", 0.7301, 0.5153, 0.8299], ["O", 0.8972, 0.8537, 0.1531], ["O", 0.5058, 0.538, 0.0696], ["Sc", 0.8558, 0.5734, 0.9743], ["O", 0.0259, 0.008, 0.9977], ["O", 0.8484, 0.7906, 0.6116], ["O", 0.1344, 0.7859, 0.2374], ["O", 0.1349, 0.7986, 0.6102], ["O", 0.1545, 0.0559, 0.6815], ["Hf", 0.4287, 0.7494, 0.3627], ["O", 0.0866, 0.3025, 0.0963], ["Hf", 0.8196, 0.4575, 0.2887], ["O", 0.3634, 0.8432, 0.702], ["O", 0.2684, 0.3314, 0.3158], ["O", 0.9698, 0.2448, 0.8946], ["Sc", 0.8861, 0.2749, 0.0509], ["Hf", 0.976, 0.7068, 0.2392], ["Hf", 0.4303, 0.1221, 0.1998], ["O", 0.9913, 0.5249, 0.2801], ["Hf", 0.9874, 0.9096, 0.5961], ["Hf", 0.282, 0.7182, 0.822], ["O", 0.9827, 0.92, 0.7745], ["O", 0.4107, 0.584, 0.7619], ["O", 0.984, 0.6641, 0.0597], ["O", 0.5607, 0.2492, 0.1823], ["O", 0.6407, 0.4366, 0.2693], ["Hf", 0.6066, 0.3949, 0.0863], ["O", 0.2639, 0.3646, 0.8955], ["O", 0.7856, 0.3208, 0.6967], ["Hf", 0.7721, 0.7414, 0.4458], ["Hf", 0.7944, 0.6522, 0.7173], ["O", 0.2025, 0.507, 0.1556], ["O", 0.7372, 0.1169, 0.3223], ["O", 0.9744, 0.1963, 0.6736], ["Hf", 0.6254, 0.2761, 0.3615], ["Hf", 0.7614, 0.9707, 0.1871], ["O", 0.8212, 0.068, 0.8187], ["Hf", 0.7786, 0.139, 0.6541], ["O", 0.3176, 0.2234, 0.0976], ["O", 0.4904, 0.3589, 0.4476], ["Hf", 0.0407, 0.0869, 0.83], ["O", 0.173, 0.5358, 0.448], ["O", 0.685, 0.9712, 0.6085], ["O", 0.4393, 0.7813, 0.1824], ["O", 0.1252, 0.3615, 0.6999], ["Hf", 0.5455, 0.8935, 0.6986], ["Hf", 0.6172, 0.0045, 0.4372], ["O", 0.4882, 0.133, 0.3757], ["O", 0.887, 0.0599, 0.5185], ["O", 0.1092, 0.9812, 0.4735], ["O", 0.6206, 0.1709, 0.7726], ["O", 0.4028, 0.7701, 0.9586], ["O", 0.7914, 0.4527, 0.0983], ["Hf", 0.3383, 0.4615, 0.4093], ["O", 0.1958, 0.5856, 0.7071], ["Hf", 0.2739, 0.9551, 0.5783], ["Hf", 0.9165, 0.1707, 0.3683], ["O", 0.9793, 0.4697, 0.9083], ["O", 0.4222, 0.619, 0.5033], ["O", 0.4729, 0.0713, 0.0206], ["O", 0.7599, 0.8993, 0.361], ["O", 0.5051, 0.3355, 0.9355], ["Hf", 0.6874, 0.0855, 0.9278], ["O", 0.8551, 0.727, 0.8707], ["Hf", 0.5081, 0.8922, 0.0425], ["Hf", 0.3646, 0.2119, 0.9208], ["O", 0.2049, 0.1209, 0.9139], ["Hf", 0.1566, 0.9434, 0.3067], ["O", 0.7187, 0.2827, 0.9632], ["Hf", 0.3601, 0.6258, 0.1004], ["O", 0.8008, 0.1109, 0.0799], ["O", 0.055, 0.2727, 0.4318], ["O", 0.1417, 0.7945, 0.8996], ["Hf", 0.9844, 0.8329, 0.9584], ["O", 0.7942, 0.6444, 0.2969], ["O", 0.0289, 0.0732, 0.2582], ["Hf", 0.3048, 0.4311, 0.7348], ["O", 0.7947, 0.3299, 0.4179], ["O", 0.3699, 0.2264, 0.7361], ["O", 0.687, 0.9109, 0.0317], ["O", 0.2713, 0.023, 0.1972], ["O", 0.9415, 0.5487, 0.6591], ["O", 0.3809, 0.5898, 0.285], ["O", 0.9667, 0.7397, 0.4319], ["Hf", 0.6366, 0.3497, 0.8033], ["O", 0.2589, 0.5913, 0.9521], ["O", 0.563, 0.9772, 0.2188], ["Hf", 0.5353, 0.5828, 0.631], ["O", 0.2987, 0.3555, 0.5646], ["O", 0.2872, 0.1321, 0.5095], ["O", 0.9166, 0.303, 0.2337], ["Sc", 0.1461, 0.4591, 0.9929], ["O", 0.7064, 0.599, 0.5511], ["O", 0.5182, 0.405, 0.6756], ["Hf", 0.1452, 0.2239, 0.5799], ["O", 0.6347, 0.1805, 0.5313]]}, "structure_after_r2scan": {"lattice_angstrom": [[10.907, -0.253, -0.08], [-0.253, 11.562, 0.78], [-0.08, 0.78, 10.993]], "sites_fractional": [["Hf", 0.4559, 0.2006, 0.6059], ["Hf", 0.0913, 0.6587, 0.5975], ["Hf", 0.1126, 0.368, 0.2492], ["O", 0.2681, 0.8889, 0.4265], ["O", 0.5907, 0.9582, 0.8666], ["Sc", 0.1422, 0.1309, 0.0765], ["O", 0.4348, 0.0307, 0.6531], ["Hf", 0.9614, 0.3903, 0.7498], ["O", 0.6181, 0.7311, 0.7132], ["O", 0.4834, 0.7897, 0.4722], ["O", 0.7283, 0.5301, 0.8431], ["O", 0.9436, 0.8437, 0.262], ["O", 0.5374, 0.5269, 0.1096], ["Sc", 0.8645, 0.5751, 0.9777], ["O", 0.0185, 0.9906, 0.0015], ["O", 0.8738, 0.7919, 0.5773], ["O", 0.1749, 0.7619, 0.2586], ["O", 0.1236, 0.8239, 0.6303], ["O", 0.13, 0.0593, 0.67], ["Hf", 0.3382, 0.721, 0.3645], ["O", 0.0966, 0.3021, 0.0864], ["Hf", 0.836, 0.4255, 0.3018], ["O", 0.3588, 0.8385, 0.7024], ["O", 0.2884, 0.3454, 0.2683], ["O", 0.9782, 0.2486, 0.8923], ["Sc", 0.8949, 0.2899, 0.0432], ["Hf", 0.0315, 0.6433, 0.2436], ["Hf", 0.419, 0.1036, 0.1992], ["O", 0.0167, 0.476, 0.3456], ["Hf", 0.9761, 0.931, 0.612], ["Hf", 0.296, 0.7096, 0.8338], ["O", 0.9513, 0.9395, 0.788], ["O", 0.3984, 0.6103, 0.7248], ["O", 0.9491, 0.6989, 0.0767], ["O", 0.5592, 0.2279, 0.185], ["O", 0.6572, 0.3864, 0.2834], ["Hf", 0.6159, 0.3807, 0.0903], ["O", 0.268, 0.3818, 0.8721], ["O", 0.7844, 0.3509, 0.6978], ["Hf", 0.827, 0.7235, 0.4085], ["Hf", 0.7895, 0.6635, 0.7097], ["O", 0.0915, 0.5211, 0.1325], ["O", 0.757, 0.08, 0.3221], ["O", 0.9869, 0.2304, 0.6681], ["Hf", 0.633, 0.2198, 0.3703], ["Hf", 0.8242, 0.977, 0.1947], ["O", 0.8048, 0.1072, 0.8049], ["Hf", 0.7951, 0.1925, 0.6335], ["O", 0.3157, 0.2122, 0.0788], ["O", 0.4964, 0.3046, 0.4426], ["Hf", 0.0248, 0.0994, 0.8274], ["O", 0.2455, 0.6331, 0.5158], ["O", 0.6438, 0.9405, 0.5723], ["O", 0.4406, 0.7683, 0.194], ["O", 0.1198, 0.4063, 0.6572], ["Hf", 0.5427, 0.8924, 0.7173], ["Hf", 0.5868, 0.9318, 0.4041], ["O", 0.4947, 0.0866, 0.3803], ["O", 0.877, 0.071, 0.5498], ["O", 0.0574, 0.9964, 0.4481], ["O", 0.5598, 0.2111, 0.7884], ["O", 0.4361, 0.7677, 0.9563], ["O", 0.8008, 0.4437, 0.106], ["Hf", 0.3882, 0.4333, 0.3779], ["O", 0.1722, 0.5878, 0.7669], ["Hf", 0.2674, 0.9672, 0.5842], ["Hf", 0.9382, 0.1435, 0.3784], ["O", 0.97, 0.4607, 0.9148], ["O", 0.4669, 0.5848, 0.4269], ["O", 0.4811, 0.077, 0.0115], ["O", 0.7232, 0.8529, 0.3294], ["O", 0.5017, 0.3634, 0.9385], ["Hf", 0.6786, 0.1076, 0.9321], ["O", 0.8828, 0.721, 0.8486], ["Hf", 0.5192, 0.8972, 0.0536], ["Hf", 0.3673, 0.2306, 0.9058], ["O", 0.1961, 0.1339, 0.8984], ["Hf", 0.1193, 0.9204, 0.3051], ["O", 0.717, 0.2959, 0.9573], ["Hf", 0.404, 0.6294, 0.1065], ["O", 0.8103, 0.1231, 0.0671], ["O", 0.083, 0.2485, 0.4182], ["O", 0.1607, 0.7948, 0.9002], ["Hf", 0.9999, 0.8302, 0.9423], ["O", 0.8334, 0.605, 0.2918], ["O", 0.9993, 0.069, 0.2283], ["Hf", 0.2973, 0.4605, 0.698], ["O", 0.8146, 0.279, 0.4397], ["O", 0.3265, 0.2619, 0.7136], ["O", 0.7002, 0.927, 0.068], ["O", 0.2407, 0.0207, 0.1997], ["O", 0.9338, 0.562, 0.6686], ["O", 0.3087, 0.5769, 0.2632], ["O", 0.0077, 0.6843, 0.4304], ["Hf", 0.6277, 0.3828, 0.798], ["O", 0.2864, 0.5826, 0.9841], ["O", 0.5159, 0.9612, 0.2194], ["Hf", 0.5275, 0.6312, 0.5869], ["O", 0.2874, 0.3937, 0.5202], ["O", 0.2942, 0.1474, 0.5186], ["O", 0.9237, 0.2905, 0.2369], ["Sc", 0.1525, 0.4628, 0.97], ["O", 0.7101, 0.6276, 0.5374], ["O", 0.5123, 0.4489, 0.6617], ["Hf", 0.1641, 0.2456, 0.5836], ["O", 0.6334, 0.1683, 0.5602]]}, "run_times": ["r²SCAN and HSE06 on the channel's crystal in our DFT code (4 atoms): 11 s on 16 vCPUs (Intel Xeon).", "melt, quench and vibrations of the glass with PET-MAD, 6 runs (106 atoms): 2,211 to 2,326 s each on 4 vCPUs (AMD EPYC).", "r²SCAN relaxation of the glass in our DFT code, 6 runs (106 atoms): 157 to 809 s each on 16 vCPUs (AMD EPYC, Intel Xeon).", "levels of the glass in our DFT code, once with HSE06 and twice with dielectric-dependent PBE0, 6 runs (106 atoms): 526 to 819 s each on 16 vCPUs (AMD EPYC, Intel Xeon).", "melt and quench of the insulator on the channel with PET-MAD, 10 runs (283 atoms): 843 to 2,110 s each on 16 vCPUs (AMD EPYC, Intel Xeon).", "r²SCAN relaxation of the stack in our DFT code, 10 runs (373 atoms): 414 to 1,133 s each on 16 vCPUs (AMD EPYC, Intel Xeon)."]}